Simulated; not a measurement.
{"formula": "As2Se3", "space_group": "C2/m", "property": "a dopant's or impurity's charge states, levels and formation energy", "of": {"defect": "Er on As's site", "site": ["As", "4i", 0.2954, 0, 0.8623]}, "series": ["Guests on As's site in As2Se3 (C2/m)", "Er on As's site in different crystals"], "results": {"r²SCAN+rVV10": {"method": {"name": "r²SCAN+rVV10 supercell at one k-point, searched from several starting structures in PBEsol, corrected for its size, and set against HSE06's band edges, with the energies of the states that are stable or nearly so from a larger supercell of 100 atoms at four k-points, with the 4f electrons of Er held in the core, as many as Er³⁺ has", "program": "VASP 6.6.1 for the supercells and the alignment of the band edges, and our DFT code for the host's permittivities, gap in HSE06 and competing phases, with our own scripts for the search, the relaxations and the size correction", "known_error": "As it's run here, against 16 measured levels of s and p elements on a site (12 in Si or Ge), this method was 0.09 eV off on average, or 7% of the gap (34% at worst), where guessing mid-gap is 31% off. That passed our mark. It gave no value for 2 more. For impurities of all sorts it missed our pass mark in Ge, since it lacked over a fifth of the levels and it often mistook the change from one guest to another: 29 levels were 24% of the gap off on average, and mostly too high. The tests of the method as it's run here weren't blind: the calculation, and our rules for which values count, were refined after results on those cases had been seen, though nothing was fitted to them. Any level at which the 4f shell of Er gains or loses an electron is missing, and so is any charge that needs one. Formation energies were checked only for 8 interstitial 3d metals in Si, and were 0.43 eV (16%) from measured ones on average, and mostly too low.", "formation_energies": "They are VASP's, all raised by 0.05 eV, which is our DFT code's difference from it on single points at a charge of 0, each with its own elements. That is because VASP's PAW files here are lighter."}, "values": {"host_band_gap_in_HSE06_eV": 1.06, "stable_charges": [0], "further_charges_may_be_stable": true, "transition_levels": [], "formation_energy_with_fermi_level_at_valence_band_top_eV": {"+2": -4.16, "0": -4.72}, "formation_energy_with_fermi_level_in_mid_gap_eV": -4.72, "growth_for_these_energies": {"chemical_potentials_from_elements_at_0_K_eV": {"Er": 0.0, "As": 0.0}}}, "bader_charges": {"method": "Bader's partition of r²SCAN+rVV10's density in our DFT code, on VASP's structures and spins, in units of e. They are usually much smaller than formal charges.", "by_the_cell's_charge": {"0": {"guest": 1.83, "atom_that_it_replaces": 0.66, "nearest_neighbours": [{"element": "Se", "count": 6, "mean_charge": -0.6, "in_the_perfect_crystal": -0.4}]}, "−2": {"guest": 1.8, "atom_that_it_replaces": 0.66, "nearest_neighbours": [{"element": "Se", "count": 6, "mean_charge": -0.65, "in_the_perfect_crystal": -0.4}]}}}, "second_code": {"method": "Our DFT code repeated the stable states in r²SCAN+rVV10 as single points on VASP's structures and spins, with its own PAW files and its own energies of the elements. It then searched each for a lower electronic state, with the spin free and the atoms held. The structures, the band edges, any change in a larger supercell and any hydrogen-like estimate are taken from the first calculation, so those aren't checked.", "formation_energy_from_the_elements_in_mid_gap": {"VASP_eV": -4.77, "dft_eV": -4.72, "difference_as_percent": 1.0}, "search_by_charge": {"0": "It found no state more than 0.05 eV lower.", "−2": "It found no state more than 0.05 eV lower."}}}, "HSE06": {"method": {"name": "HSE06 supercell at one k-point, with the atoms relaxed from where r²SCAN+rVV10 left them after a search in PBEsol, and corrected for its size, with r²SCAN+rVV10's changes of energy in a larger supercell of 100 atoms at four k-points, with the 4f electrons of Er held in the core, as many as Er³⁺ has", "program": "Our DFT code, after the semilocal runs in VASP 6.6.1, with our own scripts for the search, the relaxations and the size correction", "known_error": "As it's run here, against 18 measured levels of s and p elements on a site (13 in Si or Ge), this method was 0.08 eV off on average, or 9% of the gap (36% at worst), and mostly too high, where guessing mid-gap is 32% off. That passed our mark. For impurities of all sorts it missed our pass mark in Ge, since it lacked over a fifth of the levels and it often mistook the change from one guest to another: 30 levels were 24% of the gap off on average, and mostly too high. The tests of the method as it's run here weren't blind: the calculation, and our rules for which values count, were refined after results on those cases had been seen, though nothing was fitted to them. Any level at which the 4f shell of Er gains or loses an electron is missing, and so is any charge that needs one."}, "values": {"host_band_gap_eV": 1.02, "stable_charges": null, "transition_levels": [{"charges": "0/-2", "above_valence_band_eV": null, "below_conduction_band_eV": null}]}}, "DD-RSH-CAM": {"method": {"name": "DD-RSH-CAM supercell at one k-point, with the atoms relaxed from where r²SCAN+rVV10 left them after a search in PBEsol, and corrected for its size, with r²SCAN+rVV10's changes of energy in a larger supercell of 100 atoms at four k-points, with the 4f electrons of Er held in the core, as many as Er³⁺ has", "program": "Our DFT code, after the semilocal runs in VASP 6.6.1, with our own scripts for the search, the relaxations and the size correction", "known_error": "As it's run here, against 16 measured levels of s and p elements on a site (13 in Si or Ge), this method was 0.10 eV off on average, or 10% of the gap (42% at worst), and mostly too high, where guessing mid-gap is 31% off. That passed our mark. It gave no value for 2 more. For impurities of all sorts it missed our pass mark in Ge, since it lacked over a fifth of the levels and it often mistook the change from one guest to another: 30 levels were 23% of the gap off on average, and mostly too high. The tests of the method as it's run here weren't blind: the calculation, and our rules for which values count, were refined after results on those cases had been seen, though nothing was fitted to them. Any level at which the 4f shell of Er gains or loses an electron is missing, and so is any charge that needs one."}, "values": {"host_band_gap_eV": 0.94, "stable_charges": null, "transition_levels": [{"charges": "0/-2", "above_valence_band_eV": null, "below_conduction_band_eV": null}]}}}, "agreement": "This defect has settled charges or levels only in r²SCAN+rVV10, so no other functional confirms them.", "formation_energy_from_the_elements_in_mid_gap": {"about": "The guest comes from its element at 0 K, and any atom that it replaces returns to its own, so no compound limits their chemical potentials. The Fermi level is in the middle of HSE06's gap, and each method has its own lowest charge there. The elements have r²SCAN's structures and magnetic orders in each method, but for weak moments and moves worth under 0.05 eV, and any change that r²SCAN found in a larger supercell is added in each. Unless it's noted otherwise, the r²SCAN and rev-vdW-DF2 values are VASP's, shifted by our DFT code's difference from it on single points in r²SCAN. The HSE06 value comes from the same code and supercells as its levels, with no dispersion forces. The rev-vdW-DF2 value comes from single points in VASP on r²SCAN's structures and spins, at each charge within 0.5 eV of the lowest in r²SCAN. HSE06's and rev-vdW-DF2's formation energies haven't been checked against measurements. The 4f electrons of Er are held in the core, in the metal too, which may move all these values alike by some tenths of an eV.", "r²SCAN+rVV10": {"program": "VASP, shifted towards our DFT code", "charge": 0, "energy_eV": -4.72}, "HSE06": {"no_value": "It isn't settled in this method."}, "rev-vdW-DF2": {"program": "VASP, shifted towards our DFT code", "charge": 0, "energy_eV": -4.0}, "agreement": {"on_the_sign": "they agree", "spread_eV": 0.72, "spread_as_percent_of_the_mean_size": 17}}, "explaining_quantities": {"about": "These are for the first supercell, and the charges that came out stable, except those whose energy is only an estimate. Each functional relaxes from the last one's structure, and stops once it's predicted to gain under 8 meV more (16 in r²SCAN, after its first step), so distances may be a few hundredths of an Å off its own minimum, or still the last one's. One k-point can split bonds that should be equal, by as much as 6% for a soft centre in a narrow gap, and so a splitting of that size doesn't show a real distortion. A guest's move off its site may be false too. Orbitals are Kohn–Sham ones at the supercell's one k-point, which misses the band edges, and count from that functional's own valence-band top with no correction for the cell's charge, so they aren't transition levels. The nearest atoms needn't all be bonded.", "host_band_edges_on_r²SCAN+rVV10's_structure_with_the_mean_potentials_aligned": {"r²SCAN+rVV10": {"valence_band_top_eV": 0.0, "conduction_band_bottom_eV": 0.74}, "HSE06": {"valence_band_top_eV": -0.15, "conduction_band_bottom_eV": 0.91}}, "host_static_permittivity_in_r²SCAN_principal_values": [13.2, 77.5, 100.7], "r²SCAN+rVV10": {"moments_and_shares": "within VASP's atomic spheres", "nearest_atoms_of_the_replaced_atom_Å": {"Se": [2.53, 2.61, 2.61, 2.76, 2.76, 2.83]}, "by_charge": {"0": {"nearest_atoms_Å": {"Se": [2.79, 2.78, 2.79, 2.81, 2.82, 2.82]}, "guest_off_its_site_Å": 0.18, "largest_move_of_a_host_atom_Å": 0.23, "the_cell's_moment_μB": 0, "highest_filled_orbital": {"eV": -0.17, "percent_on_the_guest": 1}, "lowest_empty_orbital": {"eV": 1.0, "percent_on_the_guest": 1}}, "-2": {"is_settled": false, "nearest_atoms_Å": {"Se": [2.74, 2.77, 2.78, 2.8, 2.81, 2.84]}, "guest_off_its_site_Å": 0.17, "largest_move_of_a_host_atom_Å": 0.79, "the_cell's_moment_μB": 0, "highest_filled_orbital": {"eV": 0.18, "percent_on_the_guest": 3}, "lowest_empty_orbital": {"eV": 1.03, "percent_on_the_guest": 1}}}}, "HSE06": {"moments_and_shares": "Hirshfeld's and Voronoi's, in our DFT code", "nearest_atoms_of_the_replaced_atom_Å": {"Se": [2.51, 2.6, 2.6, 2.76, 2.76, 2.83]}, "by_charge": {"0": {"is_settled": false, "nearest_atoms_Å": {"Se": [2.78, 2.8, 2.81, 2.81, 2.81, 2.81]}, "guest_off_its_site_Å": 0.19, "largest_move_of_a_host_atom_Å": 0.25, "the_cell's_moment_μB": 0, "highest_filled_orbital": {"eV": -0.19, "percent_on_the_guest": 1}, "lowest_empty_orbital": {"eV": 1.37, "percent_on_the_guest": 0}}, "-2": {"is_settled": false, "nearest_atoms_Å": {"Se": [2.76, 2.77, 2.8, 2.8, 2.81, 2.81]}, "guest_off_its_site_Å": 0.23, "largest_move_of_a_host_atom_Å": 0.88, "the_cell's_moment_μB": 0, "highest_filled_orbital": {"eV": 0.06, "percent_on_the_guest": 1}, "lowest_empty_orbital": {"eV": 1.37, "percent_on_the_guest": 1}}}}, "DD-RSH-CAM": {"moments_and_shares": "Hirshfeld's and Voronoi's, in our DFT code", "nearest_atoms_of_the_replaced_atom_Å": {"Se": [2.52, 2.6, 2.6, 2.76, 2.76, 2.82]}, "by_charge": {"0": {"is_settled": false, "nearest_atoms_Å": {"Se": [2.79, 2.81, 2.82, 2.82, 2.82, 2.83]}, "guest_off_its_site_Å": 0.18, "largest_move_of_a_host_atom_Å": 0.26, "the_cell's_moment_μB": 0, "highest_filled_orbital": {"eV": -0.19, "percent_on_the_guest": 1}, "lowest_empty_orbital": {"eV": 1.28, "percent_on_the_guest": 0}}, "-2": {"is_settled": false, "nearest_atoms_Å": {"Se": [2.78, 2.78, 2.81, 2.82, 2.82, 2.82]}, "guest_off_its_site_Å": 0.21, "largest_move_of_a_host_atom_Å": 0.86, "the_cell's_moment_μB": 0, "highest_filled_orbital": {"eV": 0.09, "percent_on_the_guest": 1}, "lowest_empty_orbital": {"eV": 1.29, "percent_on_the_guest": 1}}}}}, "structure": {"host": {"relaxed_in": "r²SCAN+rVV10", "relaxed_by": "our DFT code", "cell": {"a": 13.681, "b": 3.733, "c": 9.505, "beta": 94.74}, "sites": [["As", "4i", 0.1153, 0, 0.4327], ["As", "4i", 0.2954, 0, 0.8623], ["Se", "4i", 0.131, 0, 0.966], ["Se", "4i", 0.2728, 0, 0.3345], ["Se", "4i", 0.4666, 0, 0.7111]], "starting_structure": "a measured one from the Crystallography Open Database"}, "defect_in_r²SCAN+rVV10": {"supercell_vectors_Å": [[-0.808, 0.0, 9.471], [6.841, -9.333, 0.016], [6.841, 9.333, 0.016]], "the_16_nearest_atoms_from_the_guest_by_charge_Å": {"0": [["Se", 0.81, -1.98, 1.79], ["Se", 0.81, 1.98, 1.78], ["Se", -2.51, 0.0, 1.22], ["Se", 2.34, 0.01, -1.55], ["Se", -0.94, -1.92, -1.84], ["Se", -0.97, 1.91, -1.84], ["As", -1.55, 1.85, 2.69], ["As", 1.27, -1.93, -2.78], ["As", -1.56, -1.85, 2.69], ["As", 1.23, 1.95, -2.81], ["As", -0.1, -3.79, 0.13], ["As", -0.11, 3.79, 0.12], ["Se", -2.44, -3.7, 1.06], ["Se", -2.45, 3.7, 1.07], ["As", -2.29, -0.01, -3.99], ["Se", 2.3, 3.74, -1.41]], "-2, not settled": [["Se", -1.14, 1.89, -1.62], ["Se", -2.41, 0.0, 1.37], ["Se", 0.91, 1.95, 1.76], ["Se", -0.84, -1.94, -1.84], ["Se", 0.93, -1.96, 1.78], ["Se", 2.42, -0.03, -1.49], ["As", -1.46, -1.91, 2.71], ["As", 1.41, -1.96, -2.73], ["As", -1.41, 1.86, 2.81], ["As", -0.08, 3.68, 0.04], ["As", -0.01, -3.85, 0.24], ["As", 1.48, 1.91, -3.02], ["As", -1.96, 0.03, -3.79], ["Se", -2.32, -3.63, 1.13], ["Se", -2.35, 3.69, 1.21], ["Se", 2.37, 3.7, -1.4]]}}}, "notes": {"on all the methods": ["Charges from +2 to −2 were calculated, in a supercell of 50 atoms whose images lie 9.5 Å apart. There, at one mean-value k-point, away from Γ, VASP relaxed 70 defect structures with PBEsol, and then, with r²SCAN+rVV10, the best at each charge that the defect held. A relaxation stops, often at its first step in the second functional, once it is predicted to gain under 4 meV more in the first or 8 meV in the second (16 after its first step), and that gain is counted. One that runs out of steps may have up to 50 meV left. The size correction (after Kumagai and Oba) uses a static permittivity of 13 to 101 by axis. Of the structures in PBEsol, 16 began from random distortions on the reported site, at charges of 0 and −2, and five of these came to no usable end. Where PBEsol left other forms near the best there, the lowest few were relaxed in r²SCAN+rVV10 too. That stage, with its finds carried to nearby charges, lowered the first supercell's own state by 0.28 eV at −2. Each of two sites of As had its own search through the charges. The numbers here are for the site As2, on which the defect costs least in r²SCAN+rVV10, to within 0.1 eV, in mid-gap.", "The 4f electrons of Er are held in the core, so any band edge, level or trapping that they would bring is left out.", "The levels on the other site are only for information, and are from r²SCAN+rVV10's energies in the first supercell, counted from HSE06's valence-band top. On As1 it costs 0.28 eV more in mid-gap, and has no level in the gap.", "An electron that might trap itself beside it wasn't sought.", "This Er has its usual valence at a charge of 0, so at −2 the last electrons may be trapped on the host's atoms beside it.", "Only the nearest neighbours are listed, so longer bonds may be left out.", "An element's sites are numbered in the order in which the structure lists them.", "Every value leaves out spin–orbit coupling, which in r²SCAN+rVV10 hardly changes the host's gap.", "The host was relaxed with its symmetry kept. On a coarser k-mesh that both codes took, VASP's gap with the supercell's PAW files differs from our DFT code's in HSE06 by −0.013 eV (−1.2%), and in DD-RSH-CAM by +0.009 eV (+0.9%).", "DD-RSH-CAM's share of exact exchange comes from the electronic permittivity in r²SCAN, and wasn't made self-consistent. Fitted to the screening in the random-phase approximation on r²SCAN's bands, its inverse range is 1.22 Å⁻¹.", "The search can still miss a lower structure. In 91 settled defects of a random sample, twelve further random starting structures at each charge that they held lowered the least energy at some Fermi level by over 0.1 eV in 11, in r²SCAN's first supercell. The median of those falls was 0.4 eV (17% of the gap), and the largest 1.9 eV. Counting unstable charges too, 27 of 424 states fell by over 0.1 eV. This record's values include no such further random structures.", "At a charge of −2, the stage with random starts replaced the search's earlier state, for a gain of under 0.5 eV. That earlier state didn't go on to any larger supercell or hybrid, where it could be the lower. ", "To scale any error here, 0.1 eV is 9.4% of this crystal's gap in HSE06. The tests and other runs of ours that the methods' notes cite mostly used earlier builds of the programs."], "on r²SCAN+rVV10": ["Aligned by the mean electrostatic potential, HSE06's valence-band top lies 0.15 eV below r²SCAN+rVV10's, and its conduction-band bottom 0.17 eV above r²SCAN+rVV10's, whose gap is 0.74 eV with the supercell's settings. Unless it is said below, a deep level stays put while those edges move, so its depth changes by that edge's shift.", "With r²SCAN+rVV10, VASP also relaxed the states that are stable or nearly so in a larger supercell, of 100 atoms whose images lie 13.7 Å apart, and corrected them likewise. That changed their energies by +0.17 eV at 0 and +0.20 eV at −2. In that cell they and the perfect crystal were last relaxed with four k-points in place of one, which by itself changed their energies by up to 0.06 eV. The results include those changes, while the structures are the first cell's. Any other charge takes the change of the nearest one that was repeated. Counting from the valence-band top, the first cell alone gave (0/−2) unsettled at 0.91 eV. A still larger cell might move the formation energy by up to as much again, either way.", "No positive state was found to be stable in the gap (though the crossing (+2/0) lies only 0.28 eV inside the valence band).", "At a charge of 0, it has 6 Se at 2.78 to 2.82 Å, where As had 6 Se at 2.53 to 2.85 Å. At a charge of −2, it has 6 Se at 2.74 to 2.84 Å, where As had 6 Se at 2.53 to 2.85 Å, and one As atom has moved 0.8 Å towards the defect's site.", "At a charge of +2 it or the atoms near it can rearrange, but the best such structure that was found misses being stable by 0.56 eV where it comes nearest: it has 6 Se at 2.72 to 2.82 Å, where As had 6 Se at 2.53 to 2.85 Å, and lies 0.5 Å off the site, and two Se have formed a bond of 2.45 Å.", "These further numbers aren't settled. With a calculated band mass of 0.57 free-electron masses, a hydrogen-like model would bind the hole at a charge of −1 by roughly 0.014 eV.", "At a charge of −2, but for the move of the conduction-band bottom to HSE06's, electrons are bound hardly more deeply than in the perfect crystal, if at all, and may lie on the host. So that charge isn't counted. Whether a charge more negative than 0 is stable isn't known, since that turns on an energy that this method can't give.", "These numbers aren't settled, and are only for information. With the Fermi level at the valence-band top, the formation energy came out at −2.88 eV at a charge of −2. Counted from the valence-band top, the runs put the level (0/−2) at 0.92 eV.", "The formation energies count from the elements at 0 K, and not from a real growth, since a compound that limits that is held out so that predictions can be checked on it. So they don't tell how readily the defect forms, and may be below zero."], "on HSE06": ["Our DFT code then relaxed the perfect cell and three of the defect's structures in HSE06, on the same lattice but without dispersion forces. The perfect cell's atoms moved by up to 0.03 Å, which gained 0.09 eV, and the defect's structures were given the same moves beforehand. The valence-band top and the gap of 1.02 eV are HSE06's by our DFT code for the crystal's own cell, whose atoms were relaxed likewise, but on a k-mesh and with its symmetry kept. That narrowed the gap by 0.04 eV.", "The study in r²SCAN has these doubts. At a charge of −2, but for the move of the conduction-band bottom to HSE06's, electrons are bound hardly more deeply than in the perfect crystal, if at all, and may lie on the host. So that charge isn't counted. Whether a charge more negative than 0 is stable isn't known, since that turns on an energy that this method can't give. The hybrid started only from its structures, so a level beside a charge of −2 isn't settled here either.", "At each structure's end our DFT code searched for a lower electronic state, with the net spin free. The atoms were held in that search, so it can miss a state that is lower only once they have moved. For the states that count it found none more than 0.03 eV lower.", "With r²SCAN+rVV10, VASP also relaxed the states that are stable or nearly so in a larger supercell, of 100 atoms whose images lie 13.7 Å apart, and corrected them likewise. That changed their energies by +0.17 eV at 0 and +0.20 eV at −2. In that cell they and the perfect crystal were last relaxed with four k-points in place of one, which by itself changed their energies by up to 0.06 eV. HSE06 wasn't run in that cell, and its energies at those charges are given the same changes. Any other charge takes the change of the nearest one that was repeated.", "As the Fermi level rises through the gap, the defect's charge seems to go from 0 to −2. (0/−2) isn't settled: at a charge of −1, its hole might trap itself in so polar a crystal, and no distortion that would trap it was calculated. Whatever that state's energy, the charges 0 and −2 cross 0.94 eV above the valence-band top and 0.08 eV below the conduction-band bottom. The charge of 0 may not be stable at all, since the state at a charge of −1 may lie lower. No positive state was found to be stable in the gap (though the crossing (+2/0) lies only 0.17 eV inside the valence band).", "Counting from the valence-band top, the study from r²SCAN+rVV10's energies, in HSE06's gap of 1.06 eV on r²SCAN's structure, has (0/−2) unsettled at 0.92 eV. Not all of that study's levels are settled.", "At a charge of 0, it has 6 Se at 2.78 to 2.81 Å, where As had 6 Se at 2.51 to 2.85 Å. At a charge of −2, it has 6 Se at 2.76 to 2.81 Å, where As had 6 Se at 2.51 to 2.85 Å, and one As atom has moved 0.9 Å towards the defect's site.", "At a charge of +2 it can rearrange, but the best such structure that was found misses being stable by 0.34 eV where it comes nearest: it has 6 Se at 2.73 to 2.83 Å, where As had 6 Se at 2.51 to 2.85 Å, and lies 0.5 Å off the site, and 2 Se atoms have moved 0.7 Å off their sites, and two Se have formed a bond of 2.41 Å.", "The defect's own relaxation in HSE06 gained 0.05 eV at +2, 0.02 eV at 0 and 0.12 eV at −2."], "on DD-RSH-CAM": ["Our DFT code then relaxed the perfect cell and three of the defect's structures in DD-RSH-CAM, on the same lattice but without dispersion forces. The perfect cell's atoms moved by up to 0.02 Å, which gained 0.05 eV, and the defect's structures were given the same moves beforehand. The valence-band top and the gap of 0.94 eV are DD-RSH-CAM's by our DFT code for the crystal's own cell, whose atoms were relaxed likewise, but on a k-mesh and with its symmetry kept. That narrowed the gap by 0.02 eV. DD-RSH-CAM's share of exact exchange falls from 100% at short range to 6% at long range, which is the inverse of the crystal's electronic permittivity, and is half way between at 0.4 Å.", "The study in r²SCAN has these doubts. At a charge of −2, but for the move of the conduction-band bottom to HSE06's, electrons are bound hardly more deeply than in the perfect crystal, if at all, and may lie on the host. So that charge isn't counted. Whether a charge more negative than 0 is stable isn't known, since that turns on an energy that this method can't give. The hybrid started only from its structures, so a level beside a charge of −2 isn't settled here either.", "At each structure's end our DFT code searched for a lower electronic state, with the net spin free. The atoms were held in that search, so it can miss a state that is lower only once they have moved. For the states that count it found none more than 0.03 eV lower.", "With r²SCAN+rVV10, VASP also relaxed the states that are stable or nearly so in a larger supercell, of 100 atoms whose images lie 13.7 Å apart, and corrected them likewise. That changed their energies by +0.17 eV at 0 and +0.20 eV at −2. In that cell they and the perfect crystal were last relaxed with four k-points in place of one, which by itself changed their energies by up to 0.06 eV. DD-RSH-CAM wasn't run in that cell, and its energies at those charges are given the same changes. Any other charge takes the change of the nearest one that was repeated.", "As the Fermi level rises through the gap, the defect's charge seems to go from 0 to −2. (0/−2) isn't settled: at a charge of −1, its hole might trap itself in so polar a crystal, and no distortion that would trap it was calculated. Whatever that state's energy, the charges 0 and −2 cross 0.90 eV above the valence-band top and 0.04 eV below the conduction-band bottom. The charge of 0 may not be stable at all, since the state at a charge of −1 may lie lower. No positive state was found to be stable in the gap (though the crossing (+2/0) lies only 0.25 eV inside the valence band).", "Counting from the valence-band top, the study from r²SCAN+rVV10's energies, in HSE06's gap of 1.1 eV, has (0/−2) unsettled at 0.92 eV. Not all of that study's levels are settled.", "At a charge of 0, it has 6 Se at 2.79 to 2.83 Å, where As had 6 Se at 2.52 to 2.84 Å. At a charge of −2, it has 6 Se at 2.78 to 2.82 Å, where As had 6 Se at 2.52 to 2.84 Å, and one As atom has moved 0.9 Å towards the defect's site.", "At a charge of +2 it can rearrange, but the best such structure that was found misses being stable by 0.50 eV where it comes nearest: it has 6 Se at 2.75 to 2.84 Å, where As had 6 Se at 2.52 to 2.84 Å, and lies 0.5 Å off the site, and 2 Se atoms have moved 0.7 Å off their sites, and two Se have formed a bond of 2.41 Å.", "The defect's own relaxation in DD-RSH-CAM gained 0.05 eV at +2, 0.03 eV at 0 and 0.08 eV at −2."]}, "run_times": ["HSE06 single point, with a search for lower states, in our DFT code (50 atoms): 666 s on 8 vCPUs (Intel Xeon).", "HSE06 relaxation, with a search for lower states, in our DFT code, 5 runs (50 atoms): 481 to 1,878 s each on 8 vCPUs (AMD EPYC, Intel Xeon).", "HSE06 band edges of the host in our DFT code, 2 runs (10 atoms): 105 to 173 s each on 16 vCPUs (Intel Xeon).", "HSE06 relaxation of the host's own cell in our DFT code (10 atoms): 69 s on 8 vCPUs (AMD EPYC).", "DD-RSH-CAM single point, with a search for lower states, in our DFT code (50 atoms): 360 s on 8 vCPUs (AMD EPYC).", "DD-RSH-CAM relaxation, with a search for lower states, in our DFT code, 4 runs (50 atoms): 497 to 1,590 s each on 8 vCPUs (Intel Xeon).", "DD-RSH-CAM band edges of the host in our DFT code, 2 runs (10 atoms): 122 to 195 s each on 16 vCPUs (Intel Xeon).", "DD-RSH-CAM relaxation of the host's own cell in our DFT code (10 atoms): 66 s on 8 vCPUs (AMD EPYC).", "HSE06 single point of a reference in our DFT code, 2 runs (2 atoms): 21 to 49 s each on 8 vCPUs (AMD EPYC, Intel Xeon).", "r²SCAN+rVV10 single point, with a search for lower states, in our DFT code, 3 runs (50 atoms): 58 to 133 s each on 8 vCPUs (Intel Xeon).", "r²SCAN+rVV10 single point of a reference in our DFT code, 2 runs (2 atoms): 5 to 17 s each on 8 vCPUs (AMD EPYC, Intel Xeon)."]}